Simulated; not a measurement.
{"formula": "CsPO2F2", "space_group": "Pnma", "property": "electronic permittivity and Born charges", "method": {"name": "HSE06 perturbation theory, with the ions held, on the structure from r²SCAN", "program": "dft", "known_error": "In our tests of HSE06 on 19 crystals without moments, the electronic permittivity was typically 2% from the measured one, and at worst 35% too low."}, "notes": ["The indices and the reflectance, at normal incidence, hold well below the gap and above the vibrations, and the polarisability is by Clausius and Mossotti's relation. A single permittivity is a mean over directions, and the single index and the reflectance follow from the mean electronic permittivity. The principal indices are listed lowest first, and the birefringence is their spread.", "Tensors have x along a and y in the plane of a and b, and a Born tensor is that of the atom at its site's listed position, with a row for each direction of the field. An element's sites are numbered in the structure's order.", "The structure's stability wasn't tested in HSE06.", "The remaining notes are on the crystal's structure and ground state.", "The gap in r²SCAN is typically 20 to 30% too narrow, by our tests."], "structure": {"cell": {"a": 8.315, "b": 6.882, "c": 8.019}, "sites": [["Cs", "4c", 0.1328, 0.25, 0.1432], ["P", "4c", 0.1197, 0.25, 0.6814], ["O", "8d", 0.1188, 0.0619, 0.7699], ["F", "4c", 0.2643, 0.25, 0.5535], ["F", "4c", 0.4811, 0.25, 0.9528]], "relaxed_in": "r²SCAN", "starting_structure": "a measured one from the Crystallography Open Database"}, "values": {"electronic_permittivity": 2.06, "refractive_index": 1.44, "principal_refractive_indices": [1.417, 1.43, 1.461], "birefringence": 0.044, "reflectance_below_the_gap": 0.032, "electronic_polarisability_Å3_per_formula_unit": 7.16, "electronic_permittivity_tensor": [[2.01, 0, 0], [0, 2.13, 0], [0, 0, 2.04]], "born_charges_e": [{"site": "Cs", "mean": 1.32, "tensor": [[1.3, 0, 0], [0, 1.38, 0], [-0.02, 0, 1.28]]}, {"site": "P", "mean": 3.03, "tensor": [[2.7, 0, 0.01], [0, 3.27, 0], [0.02, 0, 3.11]]}, {"site": "O", "mean": -1.3, "tensor": [[-0.98, -0.01, 0.05], [-0.02, -1.74, 0.16], [0.07, 0.26, -1.16]]}, {"site": "F1", "mean": -0.89, "tensor": [[-1.04, 0, 0.54], [0, -0.62, 0], [0.48, 0, -1.01]]}, {"site": "F2", "mean": -0.87, "tensor": [[-1.0, 0, 0.55], [0, -0.55, 0], [0.5, 0, -1.06]]}]}, "ground_state": {"method": "r²SCAN", "program": "dft", "energy_above_hull_meV_per_atom": 0, "magnetic_order": "none"}, "run_times": {"this_property": ["HSE06 single point (24 atoms, 8 k-points): 29 s on 16 vCPUs (Intel Xeon).", "HSE06 DFPT permittivity and Born charges with their ground state (24 atoms, 8 k-points, further k-points of its own for the field's response): 2.4 min on 16 vCPUs (Intel Xeon).", "Together these used 46 vCPU-minutes."]}}